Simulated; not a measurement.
{"step": "chain-C6* → CCCCC* + C*", "abbreviations": {"chain-C6": "a chain of bare carbon atoms, C6"}, "face": "RuAl(100)", "about": "Part of a survey of atoms and small clusters of C, B, Si and P, some with N or O, which a precursor or co-reactant might leave in the thermal atomic layer deposition of RuAl on itself. The slab was cut from the crystal at rev-vdW-DF2's lattice (a = 2.993 Å), and is 8.8 Å thick, with its lowest 57% of atoms held and Al outermost. In rev-vdW-DF2 it had the lowest surface energy of 8 endings of 5 low-index faces that aren't polar, each in its smallest cell, at chemical potentials midway between those of the film's equilibria with its two neighbouring solids. In rev-vdW-DF2's tests of this slab with Cl, CO and an adatom, a finer k-mesh than the energies' moved an energy of adsorption by up to 0.02 eV (0.9%), a wider cell (where the site was the same) by 0.02 eV (0.9%), and more held layers by 0.02 eV (1.2%), where the percentages are of those energies' mean size.", "method": "Plane-wave PAW DFT in our DFT code. rev-vdW-DF2 made the structures and vibrations, from starts that learned potentials proposed, and r²SCAN+rVV10, optB88-vdW and RPBE are single points on those structures. optB88-vdW is close kin to rev-vdW-DF2, so their agreement shows little, and RPBE has no dispersion, so it binds large fragments too weakly. A star marks what is adsorbed. Each fragment is alone in its cell on a clean face, where a film that grows is crowded and rough. Energies are electronic, with no zero-point energy unless they say so. The slab is Al48Ru36, with its lowest 48 atoms held, in a cell of 1.07 nm² by 25 Å, with a dipole correction. Its k-mesh is 2×2 shifted for structures and 3×3 for energies, which are extrapolated from a Gaussian smearing of 0.2 eV. Each energy had a search for lower electronic states. rev-vdW-DF2's also tested for a magnet, and the other methods have spin only where it found one. Wavenumbers are with the slab held still, so by the reduced mass the stretch of a bond to one of its atoms is too low, by up to about half where that atom is much the lighter. Reactants and products are each at their lowest found, and apart, from runs that aren't among those timed here. Atoms count as bonded within 1.22 times the sum of their covalent radii plus 0.1 Å, and hollows of different stacking aren't told apart.", "search": "The learned potential PET-MAD began 18 scans and 40 guesses with the bonds half made, and refined the lowest, which it also tried at 24 other places. Another learned potential climbed from 32 copies of the lowest tops. DFT tried 4 of the lowest paths, and a lower one may exist. Moves between sites and conformers are taken to be faster than the step. One calculator jumped between all these structures, which is the likely cause of any warning on its trajectory's energy.", "known_errors": ["Against 15 barriers of small molecules on Ru, Rh, Ir and NiAl, derived from measurements (three are those of functionals that match molecular beams, one of them RPBE), the mean absolute error was 0.41 eV (46% of the mean size) in rev-vdW-DF2, 0.50 (55%) in r²SCAN+rVV10, 0.35 (39%) in optB88-vdW and 0.16 (18%) in RPBE. On average rev-vdW-DF2 put the 7 from the gas 0.56 eV (77%) too low, the 5 splittings on the surface 0.29 eV (31%) too low and the 3 recombinations 0.28 eV (22%) too high. In rev-vdW-DF2, 29 differences between them of over 0.2 eV (0.87 on average) were 58% off, and 86% had the right sign. So rev-vdW-DF2 missed our pass mark (0.2 eV and 25%, with differences under 50% off and 85% right in sign). RPBE met it. Trends between faces are barely tested. No measured case had a halogen, a precursor or a large ligand, or was on Mo or a silicide.", "No measured case had B, Si, P, a bare cluster or a C–C scission, and the error in an energy of formation grows with each atom.", "A random 162 steps were searched again on PET-MAD alone, about three times as hard and from another seed. In rev-vdW-DF2 its top was over 0.1 eV lower (about 14% of a typical barrier) in 24, and that much higher in 11. Only 10 of the lower ones were converged saddles that lead to the products, and those were at most 0.5 eV lower.", "As a test of the program alone, VASP made r²SCAN+rVV10 single points on the same structures for 1099 steps of smaller fragments without spin. Its barriers differed from our DFT code's by a mean 0.004 eV (0.6% of their mean size), and by at most 0.03."], "outcome": "The top is a saddle that was converged on DFT's forces, with a negative curvature along its mode. DFT relaxations from its two sides gave the structures before and after it. Those could stop at 0.05 eV/Å, so either may be a shelf and no true minimum.", "top_above_the_reactants_eV": {"rev-vdW-DF2": 1.64, "r²SCAN+rVV10": 1.8, "optB88-vdW": 1.69, "RPBE": 2.04, "range": "0.40 eV, 22% of their mean size (0.16 eV without RPBE)"}, "reaction_energy_eV": {"rev-vdW-DF2": 0.42, "r²SCAN+rVV10": 0.64, "optB88-vdW": 0.4, "RPBE": 0.5, "range": "0.24 eV, 49% of their mean size (0.24 eV without RPBE)", "signs": "agree"}, "rates": {"about": "By transition-state theory, at kT/h over the highest in free energy of the top and the two sides, with no tunnelling, diffusion or count of equivalent paths. Where two fragments meet, a constant is per site, and is to be multiplied by both coverages. The adsorbate's atoms vibrate harmonically on a rigid slab, with imaginary modes and those under 50 cm⁻¹ raised to that, which understates the entropy of what is loosely bound.", "°C": [200, 300, 400], "forward": {"rev-vdW-DF2_zero_point_change_to_the_top_eV": -0.04, "rev-vdW-DF2_prefactor_over_the_top_at_300_°C_per_s": "1.0e+12", "log10_rate_constant_per_s": {"rev-vdW-DF2": [-5.0, -2.0, 0.1], "r²SCAN+rVV10": [-6.7, -3.4, -1.1], "optB88-vdW": [-5.5, -2.5, -0.3], "RPBE": [-9.3, -5.6, -3.0], "range": [4.3, 3.6, 3.1], "range_without_RPBE": [1.7, 1.4, 1.2]}}, "backward": {"rev-vdW-DF2_zero_point_change_to_the_top_eV": -0.01, "rev-vdW-DF2_prefactor_over_the_top_at_300_°C_per_s": "7.5e+12", "log10_rate_constant_per_s": {"rev-vdW-DF2": [0.0, 2.2, 3.8], "r²SCAN+rVV10": [0.7, 2.8, 4.3], "optB88-vdW": [-0.8, 1.6, 3.3], "RPBE": [-3.5, -0.6, 1.4], "range": [4.2, 3.4, 2.9], "range_without_RPBE": [1.5, 1.2, 1.0]}}}, "in_rev-vdW-DF2": {"apart": {"chain-C6*": "C to 2 Al (×2); C to 1 Al (×2)", "C*": "C to 4 Al and 1 Ru", "CCCCC*": "C to 2 Al (×3)"}, "along_the_path": {"before": {"eV_against_the_top_on_the_structures_mesh": -0.77, "parting_C5–C6_Å": 1.44, "bonded": "C to 2 Al; C to 1 Al (×2); C to 2 Al and 2 Ru"}, "top": {"eV_against_the_top_on_the_structures_mesh": 0.0, "parting_C5–C6_Å": 2.1, "bonded": "C to 2 Al (×2); C to 1 Al; C to 2 Al and 2 Ru"}, "after": {"eV_against_the_top_on_the_structures_mesh": -0.16, "parting_C5–C6_Å": 2.73, "bonded": "C to 2 Al (×2); C to 1 Al; C to 2 Al and 2 Ru"}}, "at_the_top": {"bonds_to_the_slab_Å": {"C1–Al(s)": [2.06, 2.08], "C3–Al(s)": [2.17, 2.3], "C5–Al(s)": [1.97], "C6–Al(s)": [1.88, 2.0], "C6–Ru(s)": [1.98, 2.04]}, "own_bonds_Å": {"C1–C2": 1.29, "C2–C3": 1.35, "C3–C4": 1.38, "C4–C5": 1.27}, "bader_charge_e": -4.19, "bader_charges_e": {"C1": -0.96, "C2": -0.34, "C3": -0.7, "C4": -0.28, "C5": -0.53, "C6": -1.37}, "work_function_eV": {"clean": 3.36, "with_it": 4.5}, "d_band_centre_of_the_bonded_atoms_when_clean_eV": -1.24, "largest_move_of_a_slab_atom_Å": 0.56, "wavenumbers_cm-1": "267i 131 156 265 310 315 368 391 439 442 469 503 515 730 794 1373 1751 1815", "structure_Å": "C1 0.00 0.00 1.63; C2 0.97 -0.76 2.02; C3 2.04 -1.57 1.81; C4 2.82 -2.60 2.26; C5 3.62 -3.56 2.01; C6 4.50 -2.91 0.22; Al(s) 0.37 1.41 0.18; Al(s) -1.13 -0.91 0.15; Al(s) 2.91 -0.30 0.10; Al(s) 1.32 -2.62 0.05; Al(s) 3.59 -4.68 0.40; Ru(s) 3.40 -2.30 -1.31; Ru(s) 5.74 -3.87 -1.08; Al(s) 5.71 -1.47 0.29"}}, "run_times": ["a search for a fragment's poses with the learned potential PET-MAD (90 atoms): 709 s on 16 vCPUs (Intel Xeon).", "a search for a step's saddles with the learned potential PET-MAD (90 atoms): 622 s on 16 vCPUs (Intel Xeon).", "rev-vdW-DF2 search for a saddle and its ends in our DFT code, with the learned potential PET-MAD choosing the steps, 2 runs (90 atoms): 399 to 1,156 s each on 16 vCPUs (AMD EPYC, Intel Xeon).", "rev-vdW-DF2 relaxation of a slab in our DFT code (84 atoms): 28 s on 16 vCPUs (AMD EPYC).", "rev-vdW-DF2 single point on a slab in our DFT code, with a search for lower electronic states, 3 runs (84 to 90 atoms): 19 to 242 s each on 16 vCPUs (AMD EPYC).", "r²SCAN+rVV10 single point on a slab in our DFT code, with a search for lower electronic states, 2 runs (84 to 90 atoms): 89 to 115 s each on 16 vCPUs (AMD EPYC).", "optB88-vdW single point on a slab in our DFT code, with a search for lower electronic states, 2 runs (84 to 90 atoms): 42 to 49 s each on 16 vCPUs (AMD EPYC).", "RPBE single point on a slab in our DFT code, with a search for lower electronic states, 2 runs (84 to 90 atoms): 21 to 43 s each on 16 vCPUs (AMD EPYC).", "searches for saddles and their ends with a learned potential, and not DFT (90 atoms): 30 s on one shared H100.", "rev-vdW-DF2 force constants of an adsorbate by finite differences in our DFT code (90 atoms): 421 s on 16 vCPUs (AMD EPYC)."]}